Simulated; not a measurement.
{"formula": "Cu2AlSe2S", "space_group": "Cc", "property": "plasma frequency and Fermi velocity", "method": {"name": "r²SCAN", "program": "The DFT code and BoltzTraP2 26.3.1", "known_error": "In our tests on 28 metals, its plasma frequencies missed the measured ones by 13% in the median and were mostly too high, most of all in the magnets Fe and FeSn, at 1.7 and 2.6 times the measured."}, "notes": ["BoltzTraP2 interpolated the bands from 654 irreducible k-points. The sums over the Fermi surface are at 300 K, without spin–orbit coupling. The plasma frequency is Drude's, unscreened. All electrons are taken to have one mean free path λ, which isn't calculated. Correlations that make electrons heavier are left out."], "structure": {"cell": {"a": 6.69, "b": 11.607, "c": 6.598, "beta": 109.79}, "sites": [["Cu", "4a", 0, 0.0831, 0], ["Cu", "4a", 0.0132, 0.2593, 0.5], ["Al", "4a", 0.0074, 0.4198, 0.0037], ["Se", "4a", 0.129, 0.0853, 0.381], ["Se", "4a", 0.1337, 0.2503, 0.8818], ["S", "4a", 0.1319, 0.4217, 0.3748]], "relaxed_in": "r²SCAN", "starting_structure": "a calculated one from the Open Quantum Materials Database"}, "values": {"plasma_frequency_eV": 2.41, "rms_fermi_velocity_1e5_m_per_s": 2.86, "resistivity_times_mean_free_path_1e-16_ohm_m2": 25.7, "lowest_plasma_frequency_eV": 2.02, "highest_plasma_frequency_eV": 2.85, "resistivity_times_mean_free_path_along_best_axis_1e-16_ohm_m2": 17.8, "resistivity_times_mean_free_path_along_worst_axis_1e-16_ohm_m2": 37.4}, "ground_state": {"method": "r²SCAN", "program": "dft", "energy_above_hull_meV_per_atom": 13, "magnetic_order": "none"}, "notes_on_the_results": {"notes": ["The plasma frequency is 2.85 eV at 9° from the normal to the ab plane, 2.30 at 9° from a and 2.02 along b, with a root mean square of 2.41. On their own k-mesh, these sums have 0.55 states per eV and atom at the Fermi level.", "The resistivity times λ is 17.8 × 10⁻¹⁶ Ω m² at 4° from c, 29.5 at 4° from the normal to the bc plane and 37.4 along b, with a harmonic mean of 25.7."]}, "run_times": {"this_property": ["r²SCAN single point with band energies, 5 runs (12 atoms, 192 k-points): from 23 s (bands at 94 k-points) to 54 s (bands at 320 k-points) on 16 vCPUs (AMD EPYC), summing to 3.5 min.", "BoltzTraP2, band interpolation and Boltzmann transport, 3 runs (12 atoms, 5 bands): from 3 s (94 irreducible k-points) to 3 s (654 irreducible k-points) on 4 vCPUs (Intel Xeon), summing to 9 s.", "Together these used 57 vCPU-minutes."]}}